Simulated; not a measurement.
{"formula": "LaFe2Al5", "space_group": "Immm", "property": "relaxed structure and formation energy", "method": {"name": "r²SCAN", "program": "dft", "known_error": "On magnetic metals in our tests, it missed measured formation enthalpies by 0.08 eV per atom and volumes by 2% on average. Its competing phases and elements may have used any of our builds. Put on one zero, their energies agreed within 0.13 meV per atom in nine of ten, but about one magnetic run in fifty ended in another state."}, "notes": ["A learned potential took the relaxation's first steps, and DFT finished it. No distortion of lower symmetry was looked for, except any that an order of spins or orbitals brings, so the crystal may be unstable against one.", "The hull is built from a list of measured and predicted phases of these elements, in the same method. Most of those were relaxed by a learned potential and then loosely by DFT, which in a few left the potential's cell as it was.", "In our tests the cohesive energies of 22 transition metals missed by 0.4 eV per atom on average, and a compound carries its elements' errors in proportion.", "The states at the Fermi level are averaged over about 0.1 eV.", "A label such as Al1 counts that element's sites, in the structure's order.", "The formation energy is relative to double hcp La, ferromagnetic bcc Fe and fcc Al.", "Our list of phases has no other structure of this formula, so none was compared.", "r²SCAN puts the magnetic metals Cr, Fe and Co too low in energy beside many of their compounds, so one that has been made can seem unstable, most of all where that element is among its competing phases. In our tests, the formation energies of CoSb, Co₂P, Zr₂Co, HfCo₂, FeGe, FeSi and Cr₃Si lay about 0.1 to 0.2 eV per atom above measured ones, but those of Pt's alloys with Cr or Fe (CrPt₃, FePt, FePt₃ and Fe₃Pt) lay about as far below.", "r²SCAN can give a metal moments that are too large, or that the real one lacks, and can choose the wrong order."], "values": {"formation_energy_eV_per_atom": -0.29, "energy_above_hull_meV_per_atom": 83, "cohesive_energy_eV_per_atom": 4.19, "band_gap_eV": 0.0, "states_at_fermi_level_per_eV_per_atom": 0.42, "unenhanced_sommerfeld_coefficient_mJ_per_K2_per_mol_of_atoms": 0.99, "density_g_per_cm3": 4.55, "volume_Å3_per_atom": 17.6, "magnetic_order": "antiferromagnetic", "kind_of_order_is_decided_in_this_method": true, "net_moment_μB_per_formula_unit": 0.0, "dimensions_of_bonding": 3, "is_polar": false, "nearest_neighbours_Å": {"Fe–Al": 2.35, "La–Fe": 3.2}, "neighbours": {"La": "4 Fe at 3.20 Å, 14 Al (8 at 3.40, 4 at 3.59 and 2 at 3.65 Å) and 2 La at 3.96 Å", "Fe": "7 Al (1 at 2.35, 2 at 2.48 and 4 at 2.53 Å) and 2 La at 3.20 Å", "Al1": "2 Fe at 2.35 Å (180° apart), 8 Al at 2.86 Å and 2 La at 3.65 Å", "Al2": "3 Fe (1 at 2.48 and 2 at 2.53 Å), 6 Al at 2.72 to 3.11 Å and 3 La (2 at 3.40 and 1 at 3.59 Å)"}, "shortest_distances_of_other_pairs_Å": {"Fe–Fe": 3.96}, "lowest_mixture_of_other_formulas": [{"formula": "LaFe4Al8", "space_group": "I4/mmm", "share_of_atoms": 0.812, "formation_energy_eV_per_atom": -0.335, "structure_is_from": "the Materials Project"}, {"formula": "LaAl2", "space_group": "Fd-3m", "share_of_atoms": 0.188, "formation_energy_eV_per_atom": -0.541, "structure_is_from": "the Materials Project"}], "energy_above_that_mixture_meV_per_atom": 83}, "structure": {"cell": {"a": 3.964, "b": 7.291, "c": 9.743}, "sites": [["La", "2a", 0, 0, 0], ["Fe", "4j", 0.5, 0, 0.2583], ["Al", "2d", 0.5, 0, 0.5], ["Al", "8l", 0, 0.1869, 0.3404]], "relaxed_in": "r²SCAN", "before_relaxation": {"source": "a calculated one from the Alexandria database", "space_group": "Immm", "cell": {"a": 3.982, "b": 7.215, "c": 9.64}, "sites": [["La", "2a", 0, 0, 0], ["Fe", "4j", 0.5, 0, 0.2588], ["Al", "2d", 0.5, 0, 0.5], ["Al", "8l", 0, 0.1863, 0.3361]]}}, "notes_on_the_results": {"notes": ["The relaxed crystal is itself among the listed phases, one built by analogy with a form of LaNi₂Al₅."]}, "run_times": {"relaxation_and_ground_state": ["The learned potential PET-OMat, first guess at the structure, which DFT may not use (8 atoms): 11 s on 4 vCPUs (Intel Xeon).", "r²SCAN single point, 8 runs (8 atoms): from 9 s (72 k-points, spin-polarised) to 27 s (288 k-points, spin-polarised, light settings) on 4 vCPUs (AMD EPYC), summing to 2.1 min.", "r²SCAN single point, 13 runs (spin-polarised): from 8 s (16 atoms, 144 k-points, light settings) to 16 s (16 atoms, 320 k-points) on 16 vCPUs (AMD EPYC), summing to 2.3 min.", "r²SCAN relaxation, 3 runs (spin-polarised): from 15 s (8 atoms, 288 k-points, 6 steps) to 18 s (16 atoms, 144 k-points, 6 steps) on 16 vCPUs (AMD EPYC), summing to 49 s.", "r²SCAN single point with band energies (16 atoms, 320 k-points, bands at 158 k-points, spin-polarised): 31 s on 16 vCPUs (AMD EPYC).", "Together these used 68 vCPU-minutes."]}}